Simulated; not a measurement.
{"formula": "Ni2ZrTe3", "space_group": "C2/m", "property": "orbital make-up of the electronic states", "method": {"name": "r²SCAN, with Löwdin's projections of the states", "program": "our DFT code", "known_error": "In our tests on 61 crystals, our DFT code and VASP agreed within 0.05 eV on a centre and 1 point on a share nine times in ten, but another choice of orbitals often changes a share by 10 to 60% of itself, and typically moves a centre by 0.1 eV, or by 0.3 for an early metal's d and 0.7 for a metal's p."}, "notes": ["Our DFT code projects the states on free atoms' orbitals, made orthogonal by Löwdin's method, and our own script averages over energy, so counts and shares are approximate.", "A shell's centre is the mean energy of the middle 80% of its filled states, over all its element's atoms, and its marks are the means around their 10% and 90% points. Its count includes its share of the bonds, so a formally empty shell has one too.", "Energies are from the Fermi level, and states are counted down to −12 eV, or −17 for Zr 4d, Te 5s and Te 5p. A shell may have gaps between its marks, so its centre is a mean and needn't be a level. Weight in a distant band can pull a mark far out, and the centre too.", "Densities of states are of both spins, and are converged to about 5%, except beside narrow peaks and in dips. Those at the Fermi level are averaged over about 0.1 eV, so beside a steep edge they take in its tail.", "The rest of the states lies in shells that aren't named, such as most elements' outer s, or in no orbital, as between the atoms. Most metals' empty p shells aren't projected on, so their neighbours' counts and shares take in part of that weight.", "These states are calculated without spin–orbit coupling, which would split Te 5p."], "caution": "The crystal's structure or ground state is in some doubt; see the notes after the results.", "structure": {"cell": {"a": 20.274, "b": 3.922, "c": 7.374, "beta": 100.88}, "sites": [["Ni", "4i", 0.0498, 0, 0.1375], ["Ni", "4i", 0.2806, 0, 0.5893], ["Zr", "4i", 0.351, 0, 0.9582], ["Te", "4i", 0.072, 0, 0.8119], ["Te", "4i", 0.2545, 0, 0.2327], ["Te", "4i", 0.4092, 0, 0.6445]], "relaxed_in": "r²SCAN", "starting_structure": "a calculated one from the Alexandria database"}, "values": {"filled_shells": {"Ni 3d": {"electrons_per_atom": 8.9, "centre_eV": -1.86, "lower_mark_eV": -3.5, "upper_mark_eV": -0.6}, "Zr 4d": {"electrons_per_atom": 3.1, "centre_eV": -2.62, "lower_mark_eV": null, "upper_mark_eV": -0.5}, "Te 5s": {"electrons_per_atom": 1.8, "centre_eV": -11.66, "lower_mark_eV": -12.4, "upper_mark_eV": -8.4}, "Te 5p": {"electrons_per_atom": 4.4, "centre_eV": -3.35, "lower_mark_eV": -5.2, "upper_mark_eV": -0.9}}, "states_at_the_fermi_level_per_eV_per_atom": 0.53, "mean_states_per_eV_per_atom_in_ranges_from_the_fermi_level": {"−1.5 to 0 eV": 1.14, "−0.3 to 0 eV": 0.54, "0 to 0.3 eV": 0.53, "0 to 1.5 eV": 0.44}, "shares_at_the_fermi_level_percent": {"Ni 3d": 53, "Te 5p": 27, "Zr 4d": 15, "Te 5s": 1, "the rest": 4}, "states_at_the_fermi_level_per_eV_per_atom_of_its_element": {"Ni 3d": 0.84, "Zr 4d": 0.48, "Te 5s": 0.011, "Te 5p": 0.28}}, "ground_state": {"method": "r²SCAN", "program": "our DFT code", "energy_above_hull_meV_per_atom": 56, "magnetic_order": "antiferromagnetic"}, "notes_on_the_results": {"notes": ["Part of Zr 4d lies far down, among the s bands, which pull its lower mark down to −7.3 eV, so that isn't given as a value.", "Within 1.5 eV of the Fermi level the density of states, per eV and atom and averaged over about 0.1 eV, is highest (1.85) at the lower end of that range. Within 1.5 eV of the Fermi level it is lowest (0.16) at +0.75 eV.", "The remaining notes are on the crystal's structure and ground state.", "Another structure of this formula, one from OQMD in space group P2_1/m, lies 42 meV per atom below the crystal.", "DFT often gives a metal weak moments that the real one lacks, so this one's may not be real.", "In its magnetic order, a distortion strains the crystal by up to 0.4% and shifts atoms by up to 0.04 Å, which is averaged out in the structure that is given."]}, "run_times": {"this_property": ["Our DFT code, r²SCAN single point with density of states (24 atoms, 100 k-points, 567-point k-mesh for the density of states, spin-polarised): 6.5 min on 16 vCPUs (Intel Xeon)."]}}